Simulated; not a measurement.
{"formula": "Ca3SmSb3", "space_group": "Cc", "property": "electric field gradients and quadrupole couplings", "method": {"name": "r²SCAN+rVV10", "program": "our DFT code", "known_error": "In our tests on 74 crystals, 83 quadrupole couplings of various elements lay typically 10% from the measured ones, and within 25% four times in five, though small ones can be far off."}, "notes": ["The gradients are for atoms at rest. Vzz is the tensor's principal value of largest size. A coupling is the size of eQVzz/h, for the isotope's tabulated quadrupole moment Q (Stone, IAEA, INDC(NDS)-0833, 2021). A site's number counts its element's sites in the structure's order.", "Spin–orbit coupling is left out, which can move the gradients at and beside Sb. In our tests it moved some heavy elements' by next to nothing, and Bi's in Bi₂Se₃ by over half.", "Any hyperfine field from the 4f moments of Sm is left out.", "The remaining notes are on the crystal's structure and ground state.", "Sm is calculated as trivalent, with its 4f electrons held in the core, so their moment and levels are left out. Its PAW file is pslibrary's, regenerated with an added f projector that was set by agreement with VASP.", "Sm's empty 4f level may really lie below the conduction band, and narrow the gap.", "Without spin–orbit coupling, a narrow gap in r²SCAN+rVV10 of a compound of Sb, Te, Hg or Tl can be too wide as well as too narrow.", "With spin–orbit coupling a gap in r²SCAN+rVV10 is usually too narrow, so it needn't be nearer the real one than the gap without.", "The ground state's values with spin–orbit coupling are our DFT code's without it, plus the changes that VASP finds in r²SCAN, since our DFT code can't add it with our PAW files that hold 4f electrons in the core."], "caution": "The crystal's structure or ground state is in some doubt; see the notes after the results.", "values": {"sites": {"Ca1": {"Vzz_1e21_V_per_m2": -0.56, "asymmetry": 0.47, "isotope": "43Ca", "quadrupole_coupling_size_MHz": 0.549, "highest_NQR_line_MHz": 0.115}, "Ca2": {"Vzz_1e21_V_per_m2": 0.58, "asymmetry": 0.78, "isotope": "43Ca", "quadrupole_coupling_size_MHz": 0.575, "highest_NQR_line_MHz": 0.115}, "Ca3": {"Vzz_1e21_V_per_m2": -0.65, "asymmetry": 0.62, "isotope": "43Ca", "quadrupole_coupling_size_MHz": 0.644, "highest_NQR_line_MHz": 0.132}, "Sm": {"Vzz_1e21_V_per_m2": null}, "Sb1": {"Vzz_1e21_V_per_m2": 7.08, "asymmetry": 0.58, "Vzz_axis": "at 85° to its shortest bond (to Sm)", "isotope": "121Sb", "quadrupole_coupling_size_MHz": 93.0, "highest_NQR_line_MHz": 26.4}, "Sb2": {"Vzz_1e21_V_per_m2": 7.0, "asymmetry": 0.05, "Vzz_axis": "at 87° to its shortest bond (to Sm)", "isotope": "121Sb", "quadrupole_coupling_size_MHz": 91.9, "highest_NQR_line_MHz": 27.5}, "Sb3": {"Vzz_1e21_V_per_m2": 6.78, "asymmetry": 0.04, "Vzz_axis": "at 79° to its shortest bond (to Ca)", "isotope": "121Sb", "quadrupole_coupling_size_MHz": 89.0, "highest_NQR_line_MHz": 26.7}}}, "structure": {"cell": {"a": 9.426, "b": 13.261, "c": 8.18, "beta": 125.12}, "sites": [["Ca", "4a", 0, 0.0007, 0], ["Ca", "4a", 0.101, 0.2484, 0.2128], ["Ca", "4a", 0.3143, 0.1794, 0.8488], ["Sm", "4a", 0.0683, 0.4277, 0.854], ["Sb", "4a", 0.2439, 0.3784, 0.605], ["Sb", "4a", 0.3138, 0.0614, 0.4808], ["Sb", "4a", 0.4291, 0.311, 0.2253]], "relaxed_in": "r²SCAN+rVV10", "starting_structure": "a guess, made by putting other elements into another crystal's structure, and relaxing or resizing it with learned potentials"}, "ground_state": {"method": "r²SCAN+rVV10", "program": "our DFT code", "energy_above_hull_meV_per_atom": 0, "magnetic_order_without_4f_moments": "none"}, "notes_on_the_results": {"notes": ["In 10²¹ V/m², Vzz comes out as −3.32 (asymmetry 0.40) at Sm. That isn't given as a value, since the 4f electrons are frozen as a round shell, which leaves out their own gradient.", "By Löwdin's projections, Sb1's p orbital along the axis of Vzz holds 1.36 electrons, and the two across it 1.40 each on average; Sb2's p orbital along the axis of Vzz holds 1.37 electrons, and the two across it 1.38 each on average; Sb3's p orbital along the axis of Vzz holds 1.35 electrons, and the two across it 1.42 each on average. These counts move charge from anions to cations, so they compare only between sites with like neighbours, and to about 0.03 electron. In our tests an imbalance of under 0.2 electron followed the gradient poorly.", "The remaining notes are on the crystal's structure and ground state.", "The ground state's band edges weren't searched for again with spin–orbit coupling, so its gap with that may be too wide."]}, "run_times": {"this_property": ["Our DFT code, r²SCAN+rVV10 single point with electric field gradients (14 atoms, 96 k-points): 29 s on 16 vCPUs (Intel Xeon).", "Our DFT code, r²SCAN+rVV10 single point (14 atoms, 96 k-points): 52 s on 16 vCPUs (Intel Xeon).", "Together these used 22 vCPU-minutes."]}}